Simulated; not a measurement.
{"formula": "KTcCl3", "space_group": "C2/c", "property": "spin–orbit splittings at the band edges", "method": {"name": "r²SCAN with spin–orbit coupling", "program": "dft", "known_error": "In our tests on 11 semiconductors with no atom heavier than tellurium, r²SCAN's split-off energies were typically 5% under the measured ones (in Carrier and Wei, arXiv:cond-mat/0403409), while its gaps are usually too narrow, and its spin splittings have had only one test against measurement (Sakano et al., arXiv:1205.3005)."}, "notes": ["The bands, and so the gap, were made self-consistent with spin–orbit coupling, with no atom moved.", "The crystal has an inversion, which with time reversal keeps every level twofold, so no band's spins are split.", "Coordinates of k are in the reciprocal axes of the conventional cell.", "The remaining notes are on the crystal's structure and ground state.", "The gap of a halide in r²SCAN+rVV10 is typically 25 to 35% too narrow, by our tests."], "structure": {"cell": {"a": 8.258, "b": 13.81, "c": 8.631, "beta": 93.27}, "sites": [["K", "8f", 0.0433, 0.1658, 0.4901], ["Tc", "8f", 0.0921, 0.4498, 0.1761], ["Cl", "8f", 0.053, 0.3916, 0.5578], ["Cl", "8f", 0.1837, 0.0169, 0.1711], ["Cl", "8f", 0.221, 0.2938, 0.2082]], "relaxed_in": "r²SCAN+rVV10", "starting_structure": "a calculated one from the Materials Project"}, "values": {"r²SCAN_gap_without_the_coupling_eV": 2.06, "r²SCAN_gap_with_the_coupling_eV": 2.03, "valence_top_at": "near k = (0.15, 0, −0.27)", "conduction_bottom_at": "near k = (0.46, 0.12, −0.08)", "valence_spin_splitting_meV": 0, "valence_spin_splitting_coefficient_α_eV_Å": 0, "conduction_spin_splitting_meV": 0, "conduction_spin_splitting_coefficient_α_eV_Å": 0}, "ground_state": {"method": "r²SCAN+rVV10", "program": "dft", "energy_above_hull_meV_per_atom": 57, "magnetic_order": "none"}, "notes_on_the_results": {"notes": ["Without the coupling, the conduction edge at the zone-boundary point k = (0.5, 0.5, 0) has three levels within 89 meV. With it, the second pair of levels there lies 105 meV higher than the first, and the third 132 meV higher. The closest fit to one threefold level has a split-off energy of 88 meV. That doesn't count as a value, since without the coupling another level lies only 152 meV beyond them, and may be among those pairs.", "Without the coupling, the valence edge isn't a threefold level that lies clear of the other bands, so it gets no split-off energy.", "The remaining notes are on the crystal's structure and ground state.", "The crystal's relaxation began in space group Cc with 20 atoms in the primitive cell, and ended within 0.03 Å of the higher symmetry of space group C2/c."]}, "run_times": {"this_property": ["r²SCAN single point (20 atoms, 3×3×3 k-mesh): 22 s on 4 vCPUs (AMD EPYC).", "r²SCAN single point (20 atoms, 96 k-points): 20 s on 16 vCPUs (AMD EPYC).", "r²SCAN single point with band energies, 2 runs (20 atoms, 3×3×3 k-mesh): 19 s (bands at 41 k-points) and 34 s (bands at 75 k-points) on 16 vCPUs (AMD EPYC).", "r²SCAN+SOC single point with band energies (20 atoms, 3×3×3 k-mesh, with a search for the band edges over many further k-points): 28 s on 16 vCPUs (AMD EPYC).", "Together these used 28 vCPU-minutes."]}}